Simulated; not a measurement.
{"formula": "Na3Mn3CrSe8", "space_group": "R-3m", "property": "plasma frequency and Fermi velocity", "method": {"name": "r²SCAN", "program": "The DFT code and BoltzTraP2 26.3.1", "known_error": "In our tests on 28 metals, its plasma frequencies missed the measured ones by 13% in the median and were mostly too high, most of all in the magnets Fe and FeSn, at 1.7 and 2.6 times the measured."}, "notes": ["BoltzTraP2 interpolated the bands from 198 irreducible k-points. The sums over the Fermi surface are at 300 K, without spin–orbit coupling. The plasma frequency is Drude's, unscreened. All electrons are taken to have one mean free path λ, which isn't calculated. Correlations that make electrons heavier are left out.", "These are the figures of the magnetic order that is given, and can change much with that order.", "The remaining notes are on the crystal's structure and ground state.", "Without a U, r²SCAN can turn an insulating sulfide or selenide with moments into a metal, as r²SCAN did GaV₄S₈ in our tests, though most such metals had no gap in HSE06 either.", "r²SCAN can give a metal moments that are too large, or that the real one lacks, and can choose the wrong order."], "structure": {"cell": {"a": 7.424, "c": 20.903}, "sites": [["Na", "9d", 0.5, 0, 0.5], ["Mn", "9e", 0.5, 0, 0], ["Cr", "3a", 0, 0, 0], ["Se", "6c", 0, 0, 0.2638], ["Se", "18h", 0.1661, 0.8339, 0.0664]], "relaxed_in": "r²SCAN", "starting_structure": "a calculated one from the Alexandria database"}, "values": {"plasma_frequency_eV": 1.96, "rms_fermi_velocity_1e5_m_per_s": 3.34, "resistivity_times_mean_free_path_1e-16_ohm_m2": 47.2, "lowest_plasma_frequency_eV": 1.14, "highest_plasma_frequency_eV": 2.26, "resistivity_times_mean_free_path_along_best_axis_1e-16_ohm_m2": 36.4, "resistivity_times_mean_free_path_along_worst_axis_1e-16_ohm_m2": 115, "spin_polarisation_of_current_percent": 100}, "ground_state": {"method": "r²SCAN", "program": "dft", "energy_above_hull_meV_per_atom": 9, "magnetic_order": "ferromagnetic"}, "notes_on_the_results": {"notes": ["The plasma frequency is 2.26 eV in the ab plane and 1.14 along c, with a root mean square of 1.96.", "The resistivity times λ is 36.4 × 10⁻¹⁶ Ω m² in the ab plane and 115 along c, with a harmonic mean of 47.2.", "The mean plasma frequency is 1.96 eV for the majority spin and 0.00 eV for the minority spin, which add in squares. In these sums the two spins have 0.29 and 0.00 states per eV and atom. With one relaxation time, the current's spin polarisation is 100%, in favour of the majority spin."]}, "run_times": {"this_property": ["r²SCAN single point with band energies, 5 runs (15 atoms, 400 k-points, spin-polarised): from 40 s (bands at 32 k-points) to 2.5 min (bands at 320 k-points) on 16 vCPUs, summing to 6.2 min.", "BoltzTraP2, band interpolation and Boltzmann transport, 3 runs (15 atoms, 10 bands): from 4 s (32 irreducible k-points) to 5 s (198 irreducible k-points) on 4 vCPUs (AMD EPYC), summing to 13 s.", "Together these used 1.7 vCPU-hours."]}}